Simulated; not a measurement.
{"series": "Crystals in P6_3/mmc with 2 C, 4 Hf and 2 X in the primitive cell: Hall coefficients", "what_changes": "the element X, and at times its site or the structure's type", "about": "These values are gathered from the members' own records, and the series may have further members that aren't given here. A pair of members is compared in the methods that have both. The methods disagree on it if two put it in opposite orders, each by more than any stated margin, and it's otherwise too close to tell if one is within that margin. Signs are counted likewise. A percentage is null where the mean size is within the margin. Agreement between methods doesn't show that they're right.", "quantities": [{"quantity": "the mean weak-field Hall coefficient at 295 K, for equal mean free paths, in 1e-10 m³/C", "methods_and_checks": ["Plane-wave PAW DFT, on perfect crystals at zero pressure, some of which may really be disordered, or stable only at another pressure or temperature. The main method is r²SCAN. Every method takes the main one's 0 K lattice. The transport is semiclassical, and the scattering isn't calculated: all states are assumed to have equal paths. The mean is a third of the Hall tensor's trace, and is negative for electrons. Our Hall coefficients missed their lab check, which was fixed beforehand for equal paths. In 15 nonmagnetic compounds at room temperature, two of them silicides and none an aluminide, the main method's differed from the measured ones by a median 59%, with one sign wrong, and 5 of 14 elements' signs were wrong too. For equal times the compounds' differed by 57%, with no sign wrong. With the phonons' own scattering they differed by 39%, with no sign wrong, in the 14 that gave a value. Most of the measurements are of films or were read off figures, and three doubtful ones were left out. Other studies of three of our worst misses, which we looked for only afterwards, differ from those used by up to tenfold and lie nearer to ours, so these figures may overstate our errors up to twofold."], "members": [{"member": "Hf2InC (P6_3/mmc)", "note": "In HSE06 the program warned of a possible lower state, with a gap or unpaired spins, though true metals can get that warning too. None was searched for. The mean Hall coefficient's sign depends on the scattering: r²SCAN's for equal paths is the opposite of that for equal times and the phonons' own scattering in r²SCAN, and so may be wrong. In r²SCAN its bands' parts of the mean Hall coefficient for equal paths nearly cancel, so unequal scattering could change even its sign. In r²SCAN its ρλ differs 4.2-fold between directions, so a polycrystal's Hall coefficient can lie far from this mean.", "r²SCAN": 0.84, "PBEsol": 1.71, "LAK": 0.426, "HSE06": 0.988, "r²SCAN with spin–orbit coupling": 0.426}, {"member": "Hf2SnC (P6_3/mmc)", "r²SCAN": -1.33, "PBEsol": -1.4, "LAK": -1.24, "HSE06": -1.4, "r²SCAN with spin–orbit coupling": -2.15}, {"member": "Hf2PbC (P6_3/mmc)", "note": "In r²SCAN its ρλ differs 3.8-fold between directions, so a polycrystal's Hall coefficient can lie far from this mean.", "r²SCAN": -1.61, "PBEsol": -1.76, "LAK": -1.2, "HSE06": -1.67, "r²SCAN with spin–orbit coupling": -3.48}], "agreement": {"margin": 0.05, "all methods": {"on_each_member's_sign": {"agree": 3, "disagree": 0}, "on_each_pair's_order": {"agree": 2, "disagree": 0, "too_close_to_tell": 1}}, "PBEsol against r²SCAN": {"on_each_member's_sign": {"agree": 3, "disagree": 0}, "on_each_pair's_order": {"agree": 3, "disagree": 0}, "mean_difference": 0.217, "mean_absolute_difference_as_percent_of_the_mean_size": 28.8, "mean_absolute_difference_in_changes_between_members_as_percent_of_their_mean_size": 41.6}, "LAK against r²SCAN": {"on_each_member's_sign": {"agree": 3, "disagree": 0}, "on_each_pair's_order": {"agree": 2, "disagree": 0, "too_close_to_tell": 1}, "mean_difference": 0.0287, "mean_absolute_difference_as_percent_of_the_mean_size": 24.2, "mean_absolute_difference_in_changes_between_members_as_percent_of_their_mean_size": 33.6}, "HSE06 against r²SCAN": {"on_each_member's_sign": {"agree": 3, "disagree": 0}, "on_each_pair's_order": {"agree": 3, "disagree": 0}, "mean_difference": 0.006, "mean_absolute_difference_as_percent_of_the_mean_size": 7.4, "mean_absolute_difference_in_changes_between_members_as_percent_of_their_mean_size": 8.9}, "r²SCAN with spin–orbit coupling against r²SCAN": {"on_each_member's_sign": {"agree": 3, "disagree": 0}, "on_each_pair's_order": {"agree": 3, "disagree": 0}, "mean_difference": -1.03, "mean_absolute_difference_as_percent_of_the_mean_size": 82.1, "mean_absolute_difference_in_changes_between_members_as_percent_of_their_mean_size": 59.4}}}, {"quantity": "the mean weak-field Hall coefficient at 295 K, for equal relaxation times, in 1e-10 m³/C", "methods_and_checks": ["Plane-wave PAW DFT, on perfect crystals at zero pressure, some of which may really be disordered, or stable only at another pressure or temperature. The main method is r²SCAN. Every method takes the main one's 0 K lattice. The transport is semiclassical, and the scattering isn't calculated: all states are assumed to have equal times. The mean is a third of the Hall tensor's trace, and is negative for electrons. Our Hall coefficients missed their lab check, which was fixed beforehand for equal paths. In 15 nonmagnetic compounds at room temperature, two of them silicides and none an aluminide, the main method's differed from the measured ones by a median 59%, with one sign wrong, and 5 of 14 elements' signs were wrong too. For equal times the compounds' differed by 57%, with no sign wrong. With the phonons' own scattering they differed by 39%, with no sign wrong, in the 14 that gave a value. Most of the measurements are of films or were read off figures, and three doubtful ones were left out. Other studies of three of our worst misses, which we looked for only afterwards, differ from those used by up to tenfold and lie nearer to ours, so these figures may overstate our errors up to twofold."], "members": [{"member": "Hf2InC (P6_3/mmc)", "note": "In HSE06 the program warned of a possible lower state, with a gap or unpaired spins, though true metals can get that warning too. None was searched for. The mean Hall coefficient's sign depends on the scattering: r²SCAN's for equal paths is the opposite of that for equal times and the phonons' own scattering in r²SCAN, and so may be wrong. In r²SCAN its bands' parts of the mean Hall coefficient for equal paths nearly cancel, so unequal scattering could change even its sign. In r²SCAN its ρλ differs 4.2-fold between directions, so a polycrystal's Hall coefficient can lie far from this mean.", "r²SCAN": -2.65, "PBEsol": -1.64, "LAK": -3.09, "HSE06": -2.66, "r²SCAN with spin–orbit coupling": -1.28}, {"member": "Hf2SnC (P6_3/mmc)", "r²SCAN": -2.29, "PBEsol": -2.37, "LAK": -2.19, "HSE06": -2.18, "r²SCAN with spin–orbit coupling": -2.85}, {"member": "Hf2PbC (P6_3/mmc)", "note": "In r²SCAN its ρλ differs 3.8-fold between directions, so a polycrystal's Hall coefficient can lie far from this mean.", "r²SCAN": -3.38, "PBEsol": -3.46, "LAK": -3.14, "HSE06": -3.25, "r²SCAN with spin–orbit coupling": -5.93}], "agreement": {"margin": 0.05, "all methods": {"on_each_member's_sign": {"agree": 3, "disagree": 0}, "on_each_pair's_order": {"agree": 1, "disagree": 1, "too_close_to_tell": 1}}, "PBEsol against r²SCAN": {"on_each_member's_sign": {"agree": 3, "disagree": 0}, "on_each_pair's_order": {"agree": 2, "disagree": 1}, "mean_difference": 0.283, "mean_absolute_difference_as_percent_of_the_mean_size": 14.1, "mean_absolute_difference_in_changes_between_members_as_percent_of_their_mean_size": 100.0}, "LAK against r²SCAN": {"on_each_member's_sign": {"agree": 3, "disagree": 0}, "on_each_pair's_order": {"agree": 2, "disagree": 0, "too_close_to_tell": 1}, "mean_difference": -0.0333, "mean_absolute_difference_as_percent_of_the_mean_size": 9.4, "mean_absolute_difference_in_changes_between_members_as_percent_of_their_mean_size": 62.4}, "HSE06 against r²SCAN": {"on_each_member's_sign": {"agree": 3, "disagree": 0}, "on_each_pair's_order": {"agree": 3, "disagree": 0}, "mean_difference": 0.0767, "mean_absolute_difference_as_percent_of_the_mean_size": 3.0, "mean_absolute_difference_in_changes_between_members_as_percent_of_their_mean_size": 12.8}, "r²SCAN with spin–orbit coupling against r²SCAN": {"on_each_member's_sign": {"agree": 3, "disagree": 0}, "on_each_pair's_order": {"agree": 2, "disagree": 1}, "mean_difference": -0.58, "mean_absolute_difference_as_percent_of_the_mean_size": 53.8, "mean_absolute_difference_in_changes_between_members_as_percent_of_their_mean_size": 359.6}}}, {"quantity": "the mean weak-field Hall coefficient at 295 K, for the phonons' own scattering, in 1e-10 m³/C", "methods_and_checks": ["Plane-wave PAW DFT, on perfect crystals at zero pressure, some of which may really be disordered, or stable only at another pressure or temperature. The main method is r²SCAN. The linearised Boltzmann equation was solved at 295 K, at each functional's own 0 K lattice and without spin–orbit coupling, with harmonic phonons and their couplings from density-functional perturbation theory. It leaves out thermal expansion, anharmonicity, defects and all other scattering. The mean is a third of the Hall tensor's trace, and is negative for electrons. Our Hall coefficients missed their lab check, which was fixed beforehand for equal paths. In 15 nonmagnetic compounds at room temperature, two of them silicides and none an aluminide, the main method's differed from the measured ones by a median 59%, with one sign wrong, and 5 of 14 elements' signs were wrong too. For equal times the compounds' differed by 57%, with no sign wrong. With the phonons' own scattering they differed by 39%, with no sign wrong, in the 14 that gave a value. Most of the measurements are of films or were read off figures, and three doubtful ones were left out. Other studies of three of our worst misses, which we looked for only afterwards, differ from those used by up to tenfold and lie nearer to ours, so these figures may overstate our errors up to twofold."], "members": [{"member": "Hf2InC (P6_3/mmc)", "note": "In HSE06 the program warned of a possible lower state, with a gap or unpaired spins, though true metals can get that warning too. None was searched for. In r²SCAN its ρλ differs 4.2-fold between directions, so a polycrystal's Hall coefficient can lie far from this mean.", "r²SCAN": -0.238}, {"member": "Hf2SnC (P6_3/mmc)", "r²SCAN": -0.971}]}, {"quantity": "the transverse magnetoresistance at 295 K, in 10 T and for a path of 10 nm, in %", "methods_and_checks": ["Plane-wave PAW DFT, on perfect crystals at zero pressure, some of which may really be disordered, or stable only at another pressure or temperature. The main method is r²SCAN. Every method takes the main one's 0 K lattice. The transport is semiclassical, and the scattering isn't calculated: all states are assumed to have equal paths. It's a mean over three axes at right angles, and has no lab check."], "members": [{"member": "Hf2InC (P6_3/mmc)", "note": "In HSE06 the program warned of a possible lower state, with a gap or unpaired spins, though true metals can get that warning too. None was searched for.", "r²SCAN": 1.5, "PBEsol": 1.3, "LAK": 1.3, "HSE06": 1.3, "r²SCAN with spin–orbit coupling": 2.0}, {"member": "Hf2SnC (P6_3/mmc)", "r²SCAN": 0.73, "PBEsol": 0.81, "LAK": 0.75, "HSE06": 0.65, "r²SCAN with spin–orbit coupling": 1.6}, {"member": "Hf2PbC (P6_3/mmc)", "r²SCAN": 1.5, "PBEsol": 1.5, "LAK": 1.6, "HSE06": 1.5, "r²SCAN with spin–orbit coupling": 2.9}], "agreement": {"margin": 0.01, "all methods": {"on_each_member's_sign": {"agree": 3, "disagree": 0}, "on_each_pair's_order": {"agree": 2, "disagree": 0, "too_close_to_tell": 1}}, "PBEsol against r²SCAN": {"on_each_member's_sign": {"agree": 3, "disagree": 0}, "on_each_pair's_order": {"agree": 2, "disagree": 0, "too_close_to_tell": 1}, "mean_difference": -0.04, "mean_absolute_difference_as_percent_of_the_mean_size": 7.5, "mean_absolute_difference_in_changes_between_members_as_percent_of_their_mean_size": 36.4}, "LAK against r²SCAN": {"on_each_member's_sign": {"agree": 3, "disagree": 0}, "on_each_pair's_order": {"agree": 2, "disagree": 0, "too_close_to_tell": 1}, "mean_difference": -0.0267, "mean_absolute_difference_as_percent_of_the_mean_size": 8.6, "mean_absolute_difference_in_changes_between_members_as_percent_of_their_mean_size": 39.0}, "HSE06 against r²SCAN": {"on_each_member's_sign": {"agree": 3, "disagree": 0}, "on_each_pair's_order": {"agree": 2, "disagree": 0, "too_close_to_tell": 1}, "mean_difference": -0.0933, "mean_absolute_difference_as_percent_of_the_mean_size": 7.5, "mean_absolute_difference_in_changes_between_members_as_percent_of_their_mean_size": 26.0}, "r²SCAN with spin–orbit coupling against r²SCAN": {"on_each_member's_sign": {"agree": 3, "disagree": 0}, "on_each_pair's_order": {"agree": 2, "disagree": 0, "too_close_to_tell": 1}, "mean_difference": 0.923, "mean_absolute_difference_as_percent_of_the_mean_size": 74.3, "mean_absolute_difference_in_changes_between_members_as_percent_of_their_mean_size": 116.9}}}]}